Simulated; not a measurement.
{"formula": "ZrNiPdSn", "space_group": "F-43m", "property": "orbital make-up of the electronic states", "method": {"name": "r²SCAN, with Löwdin's projections of the states", "program": "our DFT code", "known_error": "In our tests on 61 crystals, our DFT code and VASP agreed within 0.05 eV on a centre and 1 point on a share nine times in ten, but another choice of orbitals often changes a share by 10 to 60% of itself, and typically moves a centre by 0.1 eV, or by 0.3 for an early metal's d and 0.7 for a metal's p."}, "notes": ["Our DFT code projects the states on free atoms' orbitals, made orthogonal by Löwdin's method, and our own script averages over energy, so counts and shares are approximate.", "A shell's centre is the mean energy of the middle 80% of its filled states, over all its element's atoms, and its marks are the means around their 10% and 90% points. Its count includes its share of the bonds, so a formally empty shell has one too.", "Energies are from the Fermi level, and states are counted down to −12 eV, or −17 for Zr 4d, Sn 5s and Sn 5p. A shell may have gaps between its marks, so its centre is a mean and needn't be a level. Weight in a distant band can pull a mark far out, and the centre too.", "Densities of states are of both spins, and are converged to about 5%, except beside narrow peaks and in dips. Those at the Fermi level are averaged over about 0.1 eV, so beside a steep edge they take in its tail.", "The rest of the states lies in shells that aren't named, such as most elements' outer s, or in no orbital, as between the atoms. Most metals' empty p shells aren't projected on, so their neighbours' counts and shares take in part of that weight.", "These states are calculated without spin–orbit coupling, which would split Sn 5p."], "structure": {"cell": {"a": 6.445}, "sites": [["Zr", "4a", 0, 0, 0], ["Ni", "4c", 0.25, 0.25, 0.25], ["Pd", "4d", 0.75, 0.75, 0.75], ["Sn", "4b", 0.5, 0.5, 0.5]], "relaxed_in": "r²SCAN", "starting_structure": "a calculated one from the Alexandria database"}, "values": {"filled_shells": {"Zr 4d": {"electrons_per_atom": 3.1, "centre_eV": -2.82, "lower_mark_eV": -6.0, "upper_mark_eV": -0.4}, "Ni 3d": {"electrons_per_atom": 8.9, "centre_eV": -1.75, "lower_mark_eV": -3.0, "upper_mark_eV": -0.7}, "Pd 4d": {"electrons_per_atom": 9.3, "centre_eV": -3.88, "lower_mark_eV": -5.2, "upper_mark_eV": -1.9}, "Sn 5s": {"electrons_per_atom": 1.3, "centre_eV": -8.59, "lower_mark_eV": -9.7, "upper_mark_eV": -3.8}, "Sn 5p": {"electrons_per_atom": 3.1, "centre_eV": -3.74, "lower_mark_eV": -5.9, "upper_mark_eV": -0.8}}, "states_at_the_fermi_level_per_eV_per_atom": 0.46, "mean_states_per_eV_per_atom_in_ranges_from_the_fermi_level": {"−1.5 to 0 eV": 0.7, "−0.3 to 0 eV": 0.66, "0 to 0.3 eV": 0.34, "0 to 1.5 eV": 0.39}, "shares_at_the_fermi_level_percent": {"Zr 4d": 36, "Ni 3d": 32, "Sn 5p": 13, "Pd 4d": 12, "Sn 5s": 1, "the rest": 8}, "states_at_the_fermi_level_per_eV_per_atom_of_its_element": {"Zr 4d": 0.66, "Ni 3d": 0.58, "Pd 4d": 0.21, "Sn 5s": 0.017, "Sn 5p": 0.23}}, "ground_state": {"method": "r²SCAN", "program": "our DFT code", "energy_above_hull_meV_per_atom": 118, "magnetic_order": "none"}, "notes_on_the_results": {"notes": ["Within 1.5 eV of the Fermi level the density of states, per eV and atom and averaged over about 0.1 eV, is highest (1.29) at −0.95 eV. It stays above half of that from −1.13 to −0.12 eV. Within 1.5 eV of the Fermi level it is lowest (0.13) at −1.30 eV."]}, "run_times": {"this_property": ["Our DFT code, r²SCAN single point with density of states (4 atoms, 10×10×10 k-mesh, 18×18×18 k-mesh for the density of states): 22 s on 4 vCPUs (AMD EPYC)."]}}